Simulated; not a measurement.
{"formula": "LiAgV2O4F4", "space_group": "P2/c", "property": "spin–orbit splittings at the band edges", "method": {"name": "r²SCAN with spin–orbit coupling", "program": "dft", "known_error": "In our tests on 11 semiconductors with no atom heavier than tellurium, r²SCAN's split-off energies were typically 5% under the measured ones (in Carrier and Wei, arXiv:cond-mat/0403409), while its gaps are usually too narrow, and its spin splittings have had only one test against measurement (Sakano et al., arXiv:1205.3005)."}, "notes": ["The bands, and so the gap, were made self-consistent with spin–orbit coupling, with no atom moved.", "The crystal has an inversion, which with time reversal keeps every level twofold, so no band's spins are split.", "Coordinates of k are in the reciprocal axes of the conventional cell.", "The remaining notes are on the crystal's structure and ground state.", "r²SCAN puts Cu's and Ag's filled d levels too high, so such a compound's gap is typically 0.8 to 1.5 eV too narrow, and can close."], "values": {"r²SCAN_gap_without_the_coupling_eV": 1.99, "r²SCAN_gap_with_the_coupling_eV": 1.95, "valence_top_at": "near k = (0, 0.29, 0.12)", "conduction_bottom_at": "near k = (0.42, 0.5, −0.21)", "valence_spin_splitting_meV": 0, "valence_spin_splitting_coefficient_α_eV_Å": 0, "conduction_spin_splitting_meV": 0, "conduction_spin_splitting_coefficient_α_eV_Å": 0}, "structure": {"cell": {"a": 9.859, "b": 5.718, "c": 4.856, "beta": 91.04}, "sites": [["Li", "2e", 0, 0.162, 0.25], ["Ag", "2f", 0.5, 0.1863, 0.25], ["V", "4g", 0.2477, 0.3312, 0.7483], ["O", "4g", 0.3255, 0.4057, 0.4394], ["O", "4g", 0.3514, 0.1404, 0.8755], ["F", "4g", 0.1147, 0.1408, 0.5987], ["F", "4g", 0.1237, 0.3753, 0.0502]], "relaxed_in": "r²SCAN", "starting_structure": "a measured one from the Crystallography Open Database"}, "ground_state": {"method": "r²SCAN", "program": "dft", "energy_above_hull_meV_per_atom": 0, "magnetic_order": "none"}, "notes_on_the_results": {"notes": ["Without the coupling, neither edge is a threefold level that lies clear of the other bands, so no split-off energy is given."]}, "run_times": {"this_property": ["r²SCAN+SOC single point with band energies (24 atoms, 36 k-points, with a search for the band edges over many further k-points): 20 s on 16 vCPUs (AMD EPYC)."]}}